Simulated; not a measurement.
{"formula": "HfAl", "space_group": "Cmcm", "property": "phonon-limited electrical resistivity", "method": {"name": "Harmonic phonons and their coupling to the electrons by linear response in r²SCAN, without spin–orbit coupling, and then the Boltzmann equation, whose result our own script scales to the converged plasma energy", "program": "dft", "known_error": "In our tests it gave 0.35 to 1.6 times the measured resistivities of 37 compounds, and typically 0.85 times."}, "notes": ["The mesh of phonons stands for a supercell 13 Å wide. The electrons' smearing of 0.4 eV, with which the phonons were calculated, can hide a weak charge-density wave. For the sums over the Fermi surface, the phonons and their coupling were interpolated onto a much denser mesh.", "The resistivity that is given without an axis is the inverse of the conductivity's mean over directions, the mean free path is a mean too, and the plasma energy a root mean square.", "In our tests on 20 superconductors, λ in r²SCAN was typically 1.5 times the value inferred from experiment."], "caution": "Some of these results are doubtful; see the notes after them.", "values": {"resistivity_300K_microohm_cm": 25, "resistivity_by_axis_300K_microohm_cm": {"a": 15, "b": 41, "c": 35}, "resistivity_rise_300K_percent_per_K": 0.36, "resistivity_77K_microohm_cm": 4.5, "resistivity_of_8nm_wire_along_best_of_three_axes_300K_microohm_cm": 20, "current_weighted_mean_free_path_300K_nm": 5.6, "drude_lifetime_300K_fs": 8.5, "electronic_thermal_conductivity_by_wiedemann_franz_300K_W_per_m_K": 29, "plasma_energy_eV": 4.8, "plasma_energy_by_axis_eV": {"a": 6.5, "b": 3.6, "c": 3.8}, "root_mean_square_fermi_speed_1e6_m_per_s": 0.57, "states_of_both_spins_at_fermi_level_per_eV_per_atom": 0.51, "electron_phonon_coupling_lambda": 0.43, "transport_electron_phonon_coupling": 0.51, "phonon_energy_below_which_half_of_the_transport_coupling_lies_meV": 12, "phonon_energy_below_which_half_of_the_resistivity_at_77K_lies_meV": 12}, "structure": {"cell": {"a": 3.25, "b": 10.818, "c": 4.272}, "sites": [["Hf", "4c", 0, 0.1627, 0.25], ["Al", "4c", 0, 0.4298, 0.25]], "relaxed_in": "r²SCAN", "starting_structure": "a calculated one from the Materials Project"}, "ground_state": {"method": "r²SCAN", "program": "dft", "energy_above_hull_meV_per_atom": 20, "magnetic_order": "none"}, "notes_on_the_results": {"notes": ["In μΩ cm, the resistivity is 1207 times the transport coupling, λ_tr, over the square of the plasma energy in eV, times 0.96 for how fully 300 K excites the phonons, and times 0.97 for the rest: the current favours the states that scatter least, and the bands change within kT of the Fermi level. The rise with temperature and the value at 77 K are by Ziman's formula, which at 77 K lay 10 to 80% above the full Boltzmann equation in our tests.", "The wire is a square one along a, the best of three directions at right angles, whose walls scatter every electron diffusely. Wires in other directions may differ: in our two tests on cubic metals, they gave up to 7% more in NiAl, and about twice as much in ReO₃.", "The mean free path isn't scaled to the converged plasma energy, and its convergence with the mesh for the Fermi surface wasn't checked. With an eighth of the points on the mesh for the Fermi surface, the resistivity comes out 1% lower, and the wire's differs by 1%. The full mesh's density of states is within 3% of the converged one. The phonons' own mesh wasn't refined. At q = (0, 0, 0.5), q = (0, 1, 0.5) and q = (0.5, 0.5, 0.5) in the reciprocal axes of the cell that is given, where a distortion would double the primitive cell, the phonons are merely interpolated, so an instability there could be missed.", "The remaining notes are on the crystal's structure and ground state.", "Learned potentials relaxed some other structures of this formula and put them higher, and DFT didn't calculate them, so one may still be lower."]}, "run_times": {"this_property": ["r²SCAN single point (4 atoms, 144 k-points): 3 s on 4 vCPUs (AMD EPYC 9R45).", "r²SCAN relaxation, 2 runs (4 atoms): 12 s (480 k-points, 5 steps) and 26 s (2,880 k-points, 4 steps) on 4 vCPUs (Intel Xeon 6975P-C).", "r²SCAN DFPT electron–phonon coupling with its ground state, Boltzmann resistivity and Eliashberg equations (4 atoms, 972 k-points, 36-point q-mesh, 18,432-point fine k- and q-mesh): 9.7 min on 60 vCPUs (Intel Xeon).", "Together these used 9.7 vCPU-hours."]}}